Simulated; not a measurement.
{"property": "binding of a point defect to a dislocation", "host": "GaP", "host_structure": "zinc-blende", "dislocation": "perfect 60° dislocation", "burgers_vector": "1/2⟨110⟩, 3.86 Å long", "line": "⟨110⟩", "glide_plane": "{111}", "core": "Ga core", "form": "glide set, with a 5/7 ring and a single period (rings as seen along the line)", "defect": "Zn in place of Ga", "series": ["Substitutes for Ga, and its vacancy, at the perfect 60° dislocation (Ga core) in GaP, by defect", "Zn in place of Ga at the dislocations of GaP, by dislocation"], "definition": "The defect's energy in the perfect crystal less that at its best place found at the core, each over the same cell without it, so that a positive value means attraction. The defect is defined by the atoms added and removed, and may take any shape. The main value has the Fermi level at the middle of each method's own gap, and on each side the charge that HSE06 makes stable there, among those found. The cores' own bands keep their filling.", "cell": "A periodic cell of 576 atoms, 15.4 Å long along the line, has two straight dislocations of opposite sign. Each lies 19 Å from the nearest other, and the cell was strained to cancel its mean stress, except along the line. They were begun undissociated, and the cell is too small for widely split partials. The two cores are chemically unlike, and can carry opposite charges, which shifts each one's electrostatic potential. One dislocation takes the defect.", "method": "Plane-wave PAW DFT in our DFT code, at 0 K, with no vibrations or spin–orbit coupling. Every run has a cutoff of 330 eV (the middle of its fade, and below the program's default for many elements) and Gaussian smearing of 0.01 eV. r²SCAN relaxed the structures, at its own lattice. The values in HSE06 and a dielectric-dependent r²SCAN hybrid (10.7% exact exchange, which is 1/ε∞ in r²SCAN) are single points on those. Each supercell's energy follows our DFT code's search for lower electronic states, magnetic ones included. The reference is a perfect supercell of 576 atoms with the same length along the line. Forces are under 0.02 eV/Å, at the k-point (¼, ¼, ¼). Charged cells have Kumagai and Oba's correction, with r²SCAN's static permittivity (a mean of 11.4), and the two cells are aligned by the potential at the atoms farthest from the cores. A charge counts only where our own test finds its carriers bound to the defect, and not spread through the cell or along a core. A carrier that only a hybrid's own relaxation would trap is missed.", "search": "At the core the learned potential PET-MAD made 56 relaxations, from unlike sites and from random leaps. At each charge of the main search another learned potential relaxed 36 starts. DFT relaxed 21 structures: the lowest of those and some sites picked for their strain or bonding, and at other charges its own lowest and some with a bond opened. The perfect crystal was searched likewise, with 3 in DFT.", "known_errors": "This kind of calculation missed its small check against measurements. In Si, r²SCAN binds neutral O 44% and neutral B 90% more strongly than measured, and neutral Au 53% more weakly, though measurements average over sites. A weaker check of sites, mostly against images of nitride alloys, passed with 9 of 10: in eight cases in GaN, AlN and diamond (four from one experiment) r²SCAN puts the solute on the observed side of the core, as its size alone would, and in GaN it picks the dislocation that gathers more Al, but not the one that gathers more Mg. Binding energies in other hosts, and the charge levels, are unchecked. In 15 repeats, a cell with 1.8 times the atoms changed r²SCAN's binding by 0.025 eV (3%) on average, and by up to 0.08 eV (20%) for a charged dopant in GaAs. In 5, a longer line changed it by 0.016 eV (1%) on average. In 29 random cases, two searches from different seeds, one twice as wide and neither with exchanges of atoms, gave main values within 0.05 eV in 25. For a vacancy and an interstitial in SiC they differed by 0.6 and 0.7 eV (19 and 66%). In 6 cases the energy at some charge differed by over 0.1 eV, so the other charges and the levels are less sure. On 67 bindings in 14 semiconductors, r²SCAN in VASP differed by 0.024 eV (2%) on average, and at most by 0.18 eV (43%), for Cu in InP. That leaves out five in which VASP ended in another spin state, and those in which it gave no value. In 58 tests of r²SCAN, PBEsol and RPBE on small cells, these settings gave forces within 0.5% of those at 600 eV with the default cores.", "doubts": ["A charged defect's binding here includes the electrostatic potential of a charged line, which depends on the distance to the other core, and in a real crystal on its screening."], "charge": {"at_the_core": -1, "in_the_perfect_crystal": -1}, "binding_energy_eV": {"r²SCAN": 0.37, "HSE06": 0.43, "dielectric-dependent r²SCAN hybrid": 0.4}, "agreement": "All find attraction. They span 0.06 eV, or 15% of their mean size.", "by_charge": {"+3": {"r²SCAN at the core": "leaves holes in a band", "r²SCAN in the perfect crystal": "not calculated"}, "+1": {"r²SCAN at the core": "3 P at 2.28–2.40 Å, 0.0 μB", "r²SCAN in the perfect crystal": "leaves holes in a band"}, "0": {"r²SCAN at the core": "3 P at 2.26–2.31 Å, 1.0 μB, and metastable, as freeing carriers to a band gains 0.24 eV", "r²SCAN in the perfect crystal": "leaves holes in a band"}, "−1": {"r²SCAN at the core": "4 P at 2.37–2.49 Å, 0.0 μB", "r²SCAN in the perfect crystal": "4 P at 2.35 Å, 0.0 μB", "binding_eV": {"r²SCAN": 0.37, "HSE06": 0.43}}}, "charge_levels": {"about": "Transitions between the charges that count, in eV above the perfect crystal's valence edge, so with no shallow, hydrogen-like ones. HSE06 has only the charges that r²SCAN makes stable, or nearly so, in or near its gap, at the core or in the crystal. The core's are given only within the window in which the clean core stays neutral, as judged by the clean array's bands and by opening or forming a bond to trap two carriers, with like trials of one. Here it's narrowed by a deeper trap, which separate runs found by relaxing a guest's charged form without the guest.", "r²SCAN": {"crystal's_gap": 1.85, "in_the_perfect_crystal": "none found", "window": [0.22, 1.11], "at_the_core": "none found", "binding_eV_with_the_Fermi_level_at_the_window's_ends": [0.37, 0.37]}, "HSE06": {"crystal's_gap": 2.23, "in_the_perfect_crystal": "none found", "window": [0.28, 1.47], "at_the_core": {"+1/−1": 0.46}, "binding_eV_with_the_Fermi_level_at_the_window's_ends": [0.79, 0.43]}}, "by_place": {"about": "r²SCAN's binding at each unlike place that it relaxed, with the charge −1 there and in the perfect crystal.", "columns": ["x from the core's middle (Å)", "y", "the clean site's volume (% over the crystal's)", "nearest atoms", "binding (eV)"], "rows": [[-1.4, -2.5, 8.9, "4 P at 2.37–2.49 Å", 0.37], [2.3, -2.5, 10.5, "4 P at 2.36–2.56 Å", 0.36], [-3.2, 0.6, -1.4, "4 P at 2.31–2.44 Å", 0.31], [-0.3, 1.0, 18.7, "2 P + 1 Ga at 2.25–2.38 Å", 0.25], [-1.6, 3.9, -6.7, "4 P at 2.30–2.36 Å", 0.11], [2.2, 0.9, 0.0, "3 P + 1 Ga at 2.28–2.40 Å", 0.0], [-9.1, -8.9, 0.2, "4 P at 2.35–2.36 Å", -0.02, "between the dislocations"], [-0.2, 0.8, 18.7, "3 P at 2.24–2.29 Å", -0.27]]}, "structures_in_r²SCAN": {"about": "Of the main states. Atoms are given in Å from the guest, with z along the line, and at the core y normal to {111}. The crystal's nearest neighbours are 2.36 Å apart. A Löwdin charge depends on its basis, and suits only a comparison of the two places.", "clean_core": {"period_ang": 3.86, "in_7.71_ang_of_line": {"rings_of_3_4_5_or_7_atoms": {"5": 2, "7": 6}, "atoms_without_their_four_usual_neighbours": {"Ga bonded to 1 Ga and 2 P": 2, "Ga bonded to 1 Ga and 3 P": 2}}, "shortest_and_longest_bonds_ang": {"Ga–P": [2.28, 2.56], "Ga–Ga": [2.41, 2.41]}, "least_and_greatest_bond_angle_deg": [93, 143]}, "at_the_core": {"ang_from_the_core's_middle": 2.9, "side": "away from the extra half-plane (stretched)", "clean_site's_Voronoi_volume_percent_over_the_crystal's": 8.9, "clean_site's_neighbours": {"P": 4}, "electron's_potential_energy_at_the_clean_site_over_the_far_atoms'_eV": -0.32, "nearest_atoms": "4 P at 2.37–2.49 Å", "ang_off_its_site": 0.03, "host_atoms_that_moved_over_0.3_bonds": 0, "Lowdin_charge_e": 1.26, "moment_added_to_the_cell_muB": 0.0, "charge_correction_eV": 0.06, "atoms": ["Zn 0.00 0.00 0.00", "P 1.33 -0.62 -1.85", "P -2.27 -0.83 -0.07", "P -0.71 2.32 -0.36", "P 1.35 -0.63 1.99", "Ga 1.18 3.53 -0.08", "Ga 1.29 -3.05 -1.79", "Ga 0.01 0.00 3.83", "Ga 0.01 0.01 -3.83", "Ga -2.17 -3.19 0.05", "Ga 1.30 -3.06 2.08", "Ga -3.51 -0.10 1.79", "Ga -1.86 3.15 1.51", "Ga -3.50 -0.10 -2.01", "Ga 3.73 0.01 -1.59"]}, "in_the_perfect_crystal": {"nearest_atoms": "4 P at 2.35 Å", "ang_off_its_site": 0.0, "host_atoms_that_moved_over_0.3_bonds": 0, "Lowdin_charge_e": 1.29, "moment_added_to_the_cell_muB": 0.0, "charge_correction_eV": 0.07, "atoms": ["Zn 0.00 0.00 0.00", "P 1.11 -0.78 1.92", "P 1.11 -0.78 -1.92", "P 0.00 2.35 0.00", "P -2.22 -0.78 0.00", "Ga 0.02 -0.01 3.83", "Ga 2.19 3.15 0.00", "Ga 1.12 -3.12 1.94", "Ga 0.02 -0.01 -3.84", "Ga -2.24 -3.12 0.00", "Ga 3.31 -0.02 1.94", "Ga -1.10 3.15 1.90", "Ga 1.12 -3.12 -1.94", "Ga -1.10 3.15 -1.90", "Ga -3.33 -0.01 1.90", "Ga 3.31 -0.01 -1.94", "Ga -3.33 -0.01 -1.90"]}}, "run_times": ["r²SCAN relaxation of the host alone in the dipole's cell, with a search for lower electronic states, in our DFT code (576 atoms): 45 s on one H100.", "a search of a defect's sites and shapes, with the learned potential PET-MAD, 2 runs (576 atoms): 125 to 332 s each on 16 vCPUs (AMD EPYC, Intel Xeon).", "r²SCAN relaxation of the defect in the dipole's cell, with a search for lower electronic states, in our DFT code, 21 runs (576 atoms): 43 to 161 s each on one H100.", "relaxations with a learned potential, and not DFT, 7 runs (576 atoms): 4 to 9 s each on one shared H100.", "r²SCAN relaxation of the host after the guest has left, in the dipole's cell, with a search for lower electronic states, in our DFT code, 3 runs (576 atoms): 49 to 66 s each on one H100.", "HSE06 single point of the defect in the dipole's cell, with a search for lower electronic states, in our DFT code, 2 runs (576 atoms): 86 to 88 s each on one H100.", "HSE06 single point of the host alone in the dipole's cell, with a search for lower electronic states, in our DFT code (576 atoms): 85 s on one H100.", "r²SCAN relaxation of carriers that the clean core traps, in the dipole's cell, with a search for lower electronic states, in our DFT code, 6 runs (576 atoms): 64 to 160 s each on one H100.", "HSE06 single point of carriers that the clean core traps, in the dipole's cell, with a search for lower electronic states, in our DFT code, 2 runs (576 atoms): 90 to 91 s each on one H100.", "dielectric-dependent r²SCAN hybrid single point of the defect in the dipole's cell, with a search for lower electronic states, in our DFT code (576 atoms): 118 s on one H100.", "dielectric-dependent r²SCAN hybrid single point of the host alone in the dipole's cell, with a search for lower electronic states, in our DFT code (576 atoms): 116 s on one H100.", "r²SCAN relaxation of the host alone in the perfect supercell, with a search for lower electronic states, in our DFT code (576 atoms): 35 s on one H200.", "r²SCAN relaxation of the defect in the perfect supercell, with a search for lower electronic states, in our DFT code (576 atoms): 40 s on one H100.", "r²SCAN relaxation of the defect in the perfect supercell, with a search for lower electronic states, in our DFT code, 2 runs (576 atoms): 55 to 92 s each on one H200.", "HSE06 single point of the defect in the perfect supercell, with a search for lower electronic states, in our DFT code (576 atoms): 83 s on one H200.", "HSE06 single point of the host alone in the perfect supercell, with a search for lower electronic states, in our DFT code (576 atoms): 79 s on one H200.", "dielectric-dependent r²SCAN hybrid single point of the defect in the perfect supercell, with a search for lower electronic states, in our DFT code (576 atoms): 113 s on one H200.", "dielectric-dependent r²SCAN hybrid single point of the host alone in the perfect supercell, with a search for lower electronic states, in our DFT code (576 atoms): 112 s on one H200."]}